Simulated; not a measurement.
{"formula": "Cu2ZnTiS4", "space_group": "I-42m", "property": "infrared spectrum", "method": {"name": "r²SCAN, from the harmonic vibrations at Γ and the Born charges", "program": "dft", "known_error": "In our tests of r²SCAN on 200 measured infrared and Raman lines of 41 crystals, half of the frequencies were within 1.6% and nine in ten within 7%, soft ones worst, but no intensity was compared with a measurement."}, "notes": ["By symmetry, the optical modes are 2A1 + 2B1, seen in Raman spectra alone; 4B2 + 6E, seen in both Raman and infrared spectra; and A2, seen in neither.", "Only a few kinds of bond are examined in naming a mode's motion, so it may also stretch others.", "The lines are at their harmonic, transverse frequencies. Stability away from Γ wasn't calculated. Intensities are areas, averaged over directions and for a mole of the formula as it's written. A relative one has the largest as 100, and is null where symmetry forbids the line. Brackets give the direction of the field that is absorbed. Only the main shares of the kinetic energy are given.", "The remaining notes are on the crystal's structure and ground state.", "r²SCAN puts Cu's and Ag's filled d levels too high, so such a compound's gap is typically 0.6 to 1.1 eV too narrow, and can close."], "values": {"infrared_active_lines": 10, "strongest_line_cm-1": 400, "its_intensity_km_per_mol": 1387, "total_intensity_km_per_mol": 2921, "highest_polar_longitudinal_frequency_cm-1": 440, "lines": [{"frequency_cm-1": 75, "symmetry": "B1", "relative_intensity": null, "raman_active": true, "kinetic_energy": "Cu 88%"}, {"frequency_cm-1": 82, "symmetry": "E (⊥ c)", "relative_intensity": 1, "raman_active": true, "kinetic_energy": "Cu 41%, Zn 33%, S 19%"}, {"frequency_cm-1": 100, "symmetry": "E (⊥ c)", "relative_intensity": 1, "raman_active": true, "kinetic_energy": "Cu 61%, S 20%"}, {"frequency_cm-1": 108, "symmetry": "B2 (∥ c)", "relative_intensity": 0, "raman_active": true, "kinetic_energy": "Zn 49%, Ti 29%, S 22%"}, {"frequency_cm-1": 162, "symmetry": "B2 (∥ c)", "relative_intensity": 0, "raman_active": true, "kinetic_energy": "Cu 63%", "motion": "stretches Cu–S"}, {"frequency_cm-1": 176, "symmetry": "E (⊥ c)", "relative_intensity": 7, "raman_active": true, "kinetic_energy": "Cu 37%, Zn 29%, S 17%"}, {"frequency_cm-1": 255, "symmetry": "E (⊥ c)", "relative_intensity": 19, "raman_active": true, "kinetic_energy": "S 74%, Cu 22%", "motion": "stretches Cu–S"}, {"frequency_cm-1": 273, "symmetry": "B2 (∥ c)", "relative_intensity": 8, "raman_active": true, "kinetic_energy": "S 74%, Zn 20%"}, {"frequency_cm-1": 282, "symmetry": "A2", "relative_intensity": null, "raman_active": false, "kinetic_energy": "S 100%", "motion": "stretches Cu–S"}, {"frequency_cm-1": 287, "symmetry": "E (⊥ c)", "relative_intensity": 19, "raman_active": true, "kinetic_energy": "S 82%"}, {"frequency_cm-1": 297, "symmetry": "A1", "relative_intensity": null, "raman_active": true, "kinetic_energy": "S 100%"}, {"frequency_cm-1": 297, "symmetry": "B1", "relative_intensity": null, "raman_active": true, "kinetic_energy": "S 88%", "motion": "stretches Cu–S"}, {"frequency_cm-1": 363, "symmetry": "A1", "relative_intensity": null, "raman_active": true, "kinetic_energy": "S 100%", "motion": "stretches Ti–S"}, {"frequency_cm-1": 400, "symmetry": "E (⊥ c)", "relative_intensity": 100, "raman_active": true, "kinetic_energy": "S 53%, Ti 47%", "motion": "stretches Ti–S"}, {"frequency_cm-1": 411, "symmetry": "B2 (∥ c)", "relative_intensity": 55, "raman_active": true, "kinetic_energy": "S 56%, Ti 44%", "motion": "stretches Ti–S"}]}, "structure": {"cell": {"a": 5.353, "c": 10.512}, "sites": [["Cu", "4d", 0, 0.5, 0.25], ["Zn", "2a", 0, 0, 0], ["Ti", "2b", 0, 0, 0.5], ["S", "8i", 0.2464, 0.2464, 0.3727]], "relaxed_in": "r²SCAN", "starting_structure": "a calculated one from the Alexandria database"}, "ground_state": {"method": "r²SCAN", "program": "dft", "energy_above_hull_meV_per_atom": 37, "magnetic_order": "none"}, "notes_on_the_results": {"notes": ["The Born charges, as means over directions and each element's atoms, are 0.60 for Cu, 2.29 for Zn, 3.86 for Ti and −1.84 for S. A line's dipole needn't follow from the mean Born charges, since their principal values run from 1.40 to 2.73 for Zn and from −3.42 to −0.76 for S."]}, "run_times": {"this_property": ["r²SCAN DFPT Γ-point phonons, permittivity and Born charges with their ground state (8 atoms, 147 k-points, further k-points of its own for the field's response): 23 s on 16 vCPUs (AMD EPYC)."]}}